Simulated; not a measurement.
{"formula": "CaSiO3", "space_group": "C2/m", "property": "orbital make-up of the electronic states", "method": {"name": "r²SCAN, with Löwdin's projections of the states", "program": "our DFT code", "known_error": "In our tests on 61 crystals, our DFT code and VASP agreed within 0.05 eV on a centre and 1 point on a share nine times in ten, but another choice of orbitals often changes a share by 10 to 60% of itself, and typically moves a centre by 0.1 eV, or by 0.3 for an early metal's d and 0.7 for a metal's p."}, "notes": ["Our DFT code projects the states on free atoms' orbitals, made orthogonal by Löwdin's method, and our own script averages over energy, so counts and shares are approximate.", "A shell's centre is the mean energy of the middle 80% of its filled states, over all its element's atoms, and its marks are the means around their 10% and 90% points. Its count includes its share of the bonds, so a formally empty shell has one too.", "What a shell has below the lowest energy that is counted, as in the 2s bands of N, O and F, is left out, so its count can be short.", "Energies are from the valence-band top, and states are counted down to −12 eV. A shell may have gaps between its marks, so its centre is a mean and needn't be a level. Weight in a distant band can pull a mark far out, and the centre too.", "The shares of the highest filled and the lowest empty state are means over any states that are degenerate with them. Those within 0.3 eV can differ, since a flatter band nearby can outweigh that state.", "The empty d shell of Ca is projected on for the shares, and not for the counts.", "The d shell of Ca is wide enough to take in part of the neighbours' states, so its weight in the filled states can be too high.", "The remaining notes are on the crystal's structure and ground state.", "The gap in r²SCAN is typically 20 to 30% too narrow, by our tests."], "caution": "Some of these results are doubtful; see the notes after them.", "structure": {"cell": {"a": 10.555, "b": 8.071, "c": 8.883, "beta": 106.05}, "sites": [["Ca", "4g", 0, 0.2379, 0], ["Ca", "4i", 0.1684, 0, 0.3292], ["Ca", "4i", 0.4639, 0, 0.6546], ["Si", "4i", 0.2645, 0, 0.9749], ["Si", "8j", 0.1289, 0.181, 0.6888], ["O", "4i", 0.1447, 0, 0.0526], ["O", "4i", 0.1379, 0, 0.5984], ["O", "4i", 0.4105, 0, 0.0892], ["O", "8j", 0.0062, 0.1985, 0.2626], ["O", "8j", 0.1466, 0.3355, 0.5854], ["O", "8j", 0.2456, 0.3398, 0.1488]], "relaxed_in": "r²SCAN", "starting_structure": "a calculated one from the Open Quantum Materials Database"}, "values": {"filled_shells": {"Si 3p": {"electrons_per_atom": 0.9, "centre_eV": -4.04, "lower_mark_eV": -6.4, "upper_mark_eV": -1.6}, "O 2p": {"electrons_per_atom": 5.2, "centre_eV": -2.23, "lower_mark_eV": -5.4, "upper_mark_eV": -0.5}}, "shares_within_0.3_eV_of_the_valence_band_top_percent": {"O 2p": 95, "Ca 3d": 2, "Si 3p": 1, "the rest": 2}, "shares_within_0.3_eV_of_the_conduction_band_bottom_percent": {"Ca 3d": 11, "O 2p": 3, "Si 3p": 1, "the rest": 84}, "shares_of_the_highest_filled_state_percent": {"O 2p": 96, "Ca 3d": 2, "Si 3p": 1, "the rest": 1}, "shares_of_the_lowest_empty_state_percent": {"Ca 3d": 9, "O 2p": 1, "Si 3p": 1, "the rest": 89}}, "ground_state": {"method": "r²SCAN", "program": "our DFT code", "energy_above_hull_meV_per_atom": 32, "magnetic_order": "none"}, "notes_on_the_results": {"notes": ["The rest of the states lies in shells that aren't named, such as most elements' outer s, or in no orbital, as between the atoms. At the conduction-band bottom it is so large that the named shells are a poor description. Most metals' empty p shells aren't projected on, so their neighbours' counts and shares take in part of that weight.", "The remaining notes are on the crystal's structure and ground state.", "The crystal lies 32 meV per atom above another structure of this formula, a measured one (COD 9005777) in space group P-1."]}, "run_times": {"this_property": ["Our DFT code, r²SCAN single point with density of states, 2 runs (30 atoms, 48 k-points, 567-point k-mesh for the density of states): 42 s to 1.7 min each on 16 vCPUs.", "Of these, the runs added for the analysis of the shells (methods run: r²SCAN) used 27 vCPU-minutes.", "Of these, the runs added for the analysis of the band edges (methods run: r²SCAN) used 11 vCPU-minutes.", "A calculation may also rest on runs that weren't added for it."]}}